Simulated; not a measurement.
{"formula": "CsRbRuO4", "space_group": "P2_1/m", "property": "electric field gradients and quadrupole couplings", "method": {"name": "r²SCAN", "program": "dft", "known_error": "In our tests on 74 crystals, none a known magnet or with a U, 83 quadrupole couplings lay typically 10% from the measured ones, but small ones can be far off, and in four salts with nearly degenerate d orbitals Fe's Mössbauer splittings were mostly 1.6 to 3 times too large."}, "notes": ["The gradients are for atoms at rest. Vzz is the tensor's principal value of largest size. A coupling is the size of eQVzz/h, for the isotope's tabulated quadrupole moment Q (Stone, IAEA, INDC(NDS)-0833, 2021). A site's number counts its element's sites in the structure's order.", "The gradients are those of the magnetic state, whose order, uneven filling of the orbitals or slight distortion can give a site a gradient or an asymmetry that the structure's symmetry forbids. Where it makes a site's atoms differ, the largest is given. An NQR line leaves out the hyperfine field of that order, which would split it.", "The remaining notes are on the crystal's structure and ground state.", "r²SCAN can choose the wrong magnetic order, or give one to a crystal that really has none."], "caution": "Some of these results are doubtful; see the notes after them.", "structure": {"cell": {"a": 5.786, "b": 6.291, "c": 8.424, "beta": 106.17}, "sites": [["Cs", "2e", 0.1581, 0.25, 0.1243], ["Rb", "2e", 0.792, 0.25, 0.4852], ["Ru", "2e", 0.4006, 0.25, 0.7448], ["O", "2e", 0.3086, 0.25, 0.5219], ["O", "2e", 0.7188, 0.25, 0.8047], ["O", "4f", 0.276, 0.0172, 0.8038]], "relaxed_in": "r²SCAN", "starting_structure": "a calculated one from the Alexandria database"}, "values": {"sites": {"Cs": {"Vzz_1e21_V_per_m2": 2.47, "asymmetry": 0.52, "isotope": "133Cs", "quadrupole_coupling_size_MHz": 0.205, "highest_NQR_line_MHz": 0.043}, "Rb": {"Vzz_1e21_V_per_m2": -4.8, "asymmetry": 0.46, "Vzz_axis": "towards a neighbouring O", "isotope": "87Rb", "quadrupole_coupling_size_MHz": 15.5, "highest_NQR_line_MHz": 8.02}, "Ru": {"Vzz_1e21_V_per_m2": 0.37, "asymmetry": 0.8, "isotope": "101Ru", "quadrupole_coupling_size_MHz": 4.16, "highest_NQR_line_MHz": 1.14}, "O1": {"Vzz_1e21_V_per_m2": 10.7, "asymmetry": 0.07, "isotope": "17O", "quadrupole_coupling_size_MHz": 6.62, "highest_NQR_line_MHz": 1.99}, "O2": {"Vzz_1e21_V_per_m2": 8.77, "asymmetry": 0.15, "isotope": "17O", "quadrupole_coupling_size_MHz": 5.43, "highest_NQR_line_MHz": 1.62}, "O3": {"Vzz_1e21_V_per_m2": 8.62, "asymmetry": 0.18, "isotope": "17O", "quadrupole_coupling_size_MHz": 5.33, "highest_NQR_line_MHz": 1.59}}}, "ground_state": {"method": "r²SCAN", "program": "dft", "energy_above_hull_meV_per_atom": 19, "magnetic_order": "antiferromagnetic"}, "notes_on_the_results": {"notes": ["Where the asymmetry is near 1, Vzz's sign and axis say little.", "The remaining notes are on the crystal's structure and ground state.", "Without a U, the gap in r²SCAN of a compound with moments on an open d shell can be several times too narrow.", "The ground state leaves out spin–orbit coupling, which is strong on Ru, and can change or remove the moments, and with them the order and any gap."]}, "run_times": {"this_property": ["r²SCAN single point with electric field gradients (28 atoms, 80 k-points, spin-polarised): 2.1 min on 16 vCPUs (Intel Xeon)."]}}